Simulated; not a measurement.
{"formula": "C18H16N2O", "space_group": "P-1", "property": "band gap", "method": {"name": "HSE06, without phonons or spin–orbit coupling, but for the values that name the coupling", "program": "dft", "known_error": ""}, "notes": ["Coordinates of k are in the reciprocal axes of the conventional cell."], "values": {"band_gap_eV": 2.85, "gap_type": "indirect", "valence_top_at": "zone-boundary point k = (0.5, 0, 0)", "conduction_bottom_at": "zone-boundary point k = (0, 0, 0.5)", "least_direct_gap_eV": 2.93, "least_direct_gap_at": "zone-boundary point k = (0, 0, 0.5)", "band_gap_with_spin_orbit_eV": 2.85}, "structure": {"cell": {"a": 8.883, "b": 9.086, "c": 9.54, "alpha": 84.98, "beta": 71.24, "gamma": 65.11}, "sites": [["C", "2i", 0.016, 0.2363, 0.186], ["C", "2i", 0.0559, 0.1629, 0.3106], ["C", "2i", 0.0855, 0.8187, 0.1417], ["C", "2i", 0.1501, 0.2465, 0.0661], ["C", "2i", 0.1506, 0.5802, 0.2591], ["C", "2i", 0.2296, 0.0957, 0.3111], ["C", "2i", 0.2597, 0.7956, 0.0914], ["C", "2i", 0.2708, 0.0102, 0.4389], ["C", "2i", 0.2691, 0.396, 0.5254], ["C", "2i", 0.3284, 0.5477, 0.2197], ["C", "2i", 0.3178, 0.3723, 0.6674], ["C", "2i", 0.3533, 0.1174, 0.1852], ["C", "2i", 0.3827, 0.6577, 0.1293], ["C", "2i", 0.4211, 0.8855, 0.4451], ["C", "2i", 0.4183, 0.8192, 0.5943], ["C", "2i", 0.4178, 0.1925, 0.6849], ["C", "2i", 0.4302, 0.3311, 0.3933], ["C", "2i", 0.4541, 0.4038, 0.2632], ["H", "2i", 0.016, 0.073, 0.882], ["H", "2i", 0.0456, 0.8478, 0.5941], ["H", "2i", 0.116, 0.7178, 0.819], ["H", "2i", 0.124, 0.3004, 0.9655], ["H", "2i", 0.1043, 0.4925, 0.3199], ["H", "2i", 0.1639, 0.0477, 0.5431], ["H", "2i", 0.187, 0.3312, 0.5327], ["H", "2i", 0.1911, 0.5243, 0.5143], ["H", "2i", 0.1989, 0.4222, 0.7621], ["H", "2i", 0.2979, 0.8838, 0.0236], ["H", "2i", 0.3292, 0.1333, 0.6969], ["H", "2i", 0.3965, 0.439, 0.6645], ["H", "2i", 0.4162, 0.6503, 0.8177], ["H", "2i", 0.4879, 0.0762, 0.1825], ["H", "2i", 0.4517, 0.1744, 0.7873], ["H", "2i", 0.5194, 0.6368, 0.0901], ["O", "2i", 0.2936, 0.8873, 0.7058], ["N", "2i", 0.0318, 0.7114, 0.2219], ["N", "2i", 0.3154, 0.1914, 0.0664]], "relaxed_in": "r²SCAN+rVV10", "starting_structure": "a measured one from the Crystallography Open Database"}, "ground_state": {"method": "r²SCAN+rVV10", "program": "dft", "energy_above_hull_meV_per_atom": 209, "band_gap_eV": 2.14, "magnetic_order": "none"}, "notes_on_the_results": {"notes": ["Spin–orbit coupling doesn't change the gap in r²SCAN on this structure, and so is taken not to change HSE06's.", "The remaining notes are on the crystal's structure and ground state.", "Its volume ends 5% smaller than in the measured structure from which it began. The calculation leaves out thermal and zero-point expansion."]}, "run_times": {"this_property": ["HSE06 single point with band energies (74 atoms, 18 k-points, bands at 7 k-points): 38 s on 32 vCPUs (Intel Xeon).", "r²SCAN single point, 2 runs (74 atoms): 13 s (18 k-points) and 24 s (75 k-points) on 16 vCPUs.", "r²SCAN single point with band energies, 3 runs (74 atoms, 18 k-points): from 8 s (bands at 15 k-points) to 59 s (bands at 96 k-points) on 16 vCPUs, summing to 1.8 min.", "r²SCAN+SOC single point with band energies (74 atoms, 18 k-points, with a search for the band edges over many further k-points): 46 s on 16 vCPUs (Intel Xeon).", "Together these used 72 vCPU-minutes.", "Of these, the runs added for a study of the band edges with spin–orbit coupling (methods run: r²SCAN, r²SCAN+SOC) used 51 vCPU-minutes.", "A calculation may also rest on runs that weren't added for it."]}}